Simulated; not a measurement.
{"formula": "InSb2Te4", "space_group": "Cmcm", "property": "optical response and colour of a metal", "method": {"name": "r²SCAN+rVV10", "program": "dft", "known_error": "In our tests on 21 metals, its reflectance near 633 nm missed the measured one by 4 percentage points in the median, but by 19 to 28 in copper, TiN and AuAl₂, and in an earlier test by 38 in VN."}, "notes": ["The spectrum is that of independent particles, without local fields or spin–orbit coupling. The free electrons' damping isn't calculated, but taken as 0.1 eV. The transitions between bands are smeared by 0.1 eV, and their lifetimes, which would smooth peaks and dips, are left out.", "A reflectance is a flat surface's at normal incidence, and the colour is that of its mirror reflection in daylight. They and ε are means over polarisations. The film is free-standing and has that mean ε, and the sunlight is AM1.5G. The sphere is far smaller than the wavelength, and a value for a range is a mean over photon energy.", "The lowest plasmon is taken as the first energy at which ε₁ rises through zero with an ε₂ under 2, or under 5 if that zero is sharp. The strongest peak of energy loss can lie far higher. Over 8 eV ε₁ often grazes zero, so the plasmon can be many eV wide, and another zero could have counted. Its energy hasn't been tested against measurement."], "caution": "The crystal's structure or ground state is in some doubt; see the notes after the results.", "values": {"unscreened_plasma_energy_of_free_electrons_eV": 2.72, "least_unscreened_plasma_energy_over_polarisations_eV": 1.82, "polarisation_of_plasmon_and_onset": "along a", "lowest_plasmon_eV": 15.22, "interband_onset_eV": null, "reflectance_percent": {"450 nm": 68, "550 nm": 68, "633 nm": 64, "650 nm": 64}, "permittivity_at_633_nm": {"ε1": 2.0, "ε2": 36}, "interband_ε2": {"0.5 eV": 41, "0.75 eV": 45, "1 eV": 40, "1.25 eV": 41, "1.5 eV": 38, "2 eV": 37, "3 eV": 15, "5 eV": 3.7}, "colour_CIELAB": {"L*": 86, "a*": -2, "b*": -1, "C*": 2}, "sunlight_absorbed_by_an_opaque_piece_percent": 36, "daylight_through_a_10_nm_film_percent": 12, "width_of_hyperbolic_range_eV": 0.0, "absorption_of_a_small_sphere_in_water_um2_per_um3": {"400 to 700 nm": 9.9, "700 to 1350 nm": 2.9}, "mean_interband_ε2_from_800_to_2500_nm": 42}, "structure": {"cell": {"a": 4.233, "b": 14.183, "c": 14.919}, "sites": [["In", "4c", 0, 0.0981, 0.25], ["Sb", "8f", 0, 0.3604, 0.062], ["Te", "4a", 0, 0, 0], ["Te", "4c", 0, 0.4534, 0.25], ["Te", "8f", 0, 0.2782, 0.625]], "relaxed_in": "r²SCAN+rVV10", "starting_structure": "a calculated one from the Alexandria database"}, "ground_state": {"method": "r²SCAN+rVV10", "program": "dft", "energy_above_hull_meV_per_atom": 103, "magnetic_order": "none"}, "notes_on_the_results": {"notes": ["The free electrons' plasma energy is 2.72 eV (3.5 along a, 1.8 along b and 2.6 along c). The plasmon is given for light polarised along a, where the crystal conducts best. That polarisation's ε₁ first rises through zero at 0.39 eV, but with an ε₂ of 86 that is too damped to count as a plasmon. The lowest zero that is sharp, or has little loss, is the plasmon at 15.22 eV.", "Up to 8 eV, the mean ε₂ of the transitions between bands has local peaks of 50 at 0.6 eV and 4.6 at 6.9 eV. For light polarised along a, the ε₂ of the transitions between bands is already over 1 at 0.3 eV, the lowest energy that is looked at, so no onset is given. A clear window, in which it stays under 1 just above the plasmon, is looked for only where the plasmon lies under 5 eV.", "At 633 nm, by axis, ε is −9.5 + 29i along a, −3.5 + 41i along b and 19 + 39i along c. Depending on the polarisation, it reflects 66% along a, 66% along b and 60% along c, a contrast of 6 points.", "The absorption of a small sphere of it in water has no strong, clear peak between 0.5 and 5 eV, but rises to 113 μm² per μm³ by 5 eV. The sphere's plasmon needs ε₁ near −3.5 and a small ε₂.", "From 0.68 eV to 2.24 eV, ε₁ is negative for one polarisation and positive for another, and that is the widest of several such stretches. But to count as hyperbolic it has to be larger in size than ε₂ in both, and no such range is 0.05 eV wide. Within that stretch it comes nearest at 1.92 eV, where ε is −9.9 + 30i along a, −2.8 + 41i along b and 21 + 37i along c.", "The remaining notes are on the crystal's structure and ground state.", "Another structure of this formula, one from Alexandria in space group R-3m, lies 67 meV per atom below the crystal."]}, "run_times": {"this_property": ["r²SCAN+rVV10 single point with independent-particle optics (14 atoms, 180 k-points, 228 bands, k·p interpolation between the k-points): 98 s on 16 vCPUs (AMD EPYC)."]}}